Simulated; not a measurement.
{"formula": "MgCd3S4", "space_group": "P-43m", "property": "Seebeck coefficient against doping and temperature", "of": {"carriers": "holes"}, "method": {"name": "Boltzmann equation at a constant relaxation time, on HSE06's bands with spin–orbit coupling, as our own script fitted them to its levels and r²SCAN's", "program": "The DFT code and BoltzTraP2 26.3.1"}, "notes": ["BoltzTraP2 interpolated the bands from 108 k-points that symmetry leaves distinct, and misses further points near the edges by about 1 meV.", "Each mass is that of one parabolic band with as many holes and the same conductivity or Seebeck coefficient.", "While one sign of carrier conducts, the coefficient depends on how the relaxation time changes with energy, and not on its length. The second set of values has scattering in proportion to the density of states, which in doped crystals missed measurements by more, nearly always falling short, and sometimes had the wrong sign.", "Doping only moves the Fermi level in the static crystal's bands, which is crude at 10²¹ per cm³. Phonon drag and polarons are left out, and whether the crystal can be so doped or so heated isn't calculated.", "The remaining notes are on the crystal's structure and ground state.", "The gap in r²SCAN+rVV10 is typically 20 to 30% too narrow, by our tests."], "caution": "Some of these results are doubtful; see the notes after them.", "values": {"net_doping_per_cm3": [1e+18, 1e+19, 1e+20, 1e+21], "seebeck_coefficient_microvolt_per_K": {"300 K": [608, 411, 226, 84], "600 K": [716, 518, 322, 145], "900 K": [770, 572, 375, 187]}, "seebeck_coefficient_with_scattering_by_density_of_states_microvolt_per_K": {"300 K": [527, 331, 158, 55], "600 K": [645, 447, 256, 99], "900 K": [706, 508, 312, 135]}, "conductivity_over_relaxation_time_1e18_per_ohm_m_s": {"300 K": [0.025, 0.25, 2.5, 26], "600 K": [0.025, 0.25, 2.5, 25], "900 K": [0.025, 0.25, 2.5, 24]}, "fermi_level_below_the_valence_band_top_eV": {"300 K": [-0.11, -0.05, 0.02, 0.14], "600 K": [-0.29, -0.17, -0.04, 0.12], "900 K": [-0.48, -0.31, -0.12, 0.09]}, "conductivity_mass_in_electron_masses": {"300 K": [1.1, 1.1, 1.1, 1.1], "600 K": [1.1, 1.1, 1.1, 1.1], "900 K": [1.1, 1.1, 1.1, 1.2]}, "seebeck_mass_in_electron_masses": {"300 K": [2.4, 2.5, 2.6, 2.9], "600 K": [2.8, 2.8, 2.8, 2.9], "900 K": [2.8, 2.8, 2.8, 2.8]}, "highest_power_factor_over_relaxation_time_1e10_W_per_m_K2_s": {"300 K": 19, "600 K": 54, "900 K": 85}, "doping_at_that_power_factor_per_cm3": {"300 K": 6e+20, "600 K": 1e+21, "900 K": 1e+21}, "seebeck_coefficient_at_that_power_factor_microvolt_per_K": {"300 K": 108, "600 K": 145, "900 K": 187}, "gap_of_these_bands_eV": 2.67}, "structure": {"cell": {"a": 5.798}, "sites": [["Mg", "1a", 0, 0, 0], ["Cd", "3c", 0, 0.5, 0.5], ["S", "4e", 0.2435, 0.2435, 0.2435]], "relaxed_in": "r²SCAN+rVV10", "starting_structure": "a calculated one from the Alexandria database"}, "ground_state": {"method": "r²SCAN+rVV10", "program": "dft", "energy_above_hull_meV_per_atom": 17, "magnetic_order": "none"}, "notes_on_the_results": {"notes": ["The bands are r²SCAN's, corrected by a fit to HSE06's own levels at 35 k-points. Near the edges the fit misses a point that is left out of it by about 2 meV, on average.", "The bands have a gap of 2.67 eV, against a gap of 2.13 eV in r²SCAN with spin–orbit coupling.", "Within 0.3 eV of their top, the valence bands have maxima at Γ (one valley, shared by 2 bands) and at Γ (one valley, 0.07 eV lower).", "The highest power factor is sought among the dopings of 10¹⁷ to 10²¹ per cm³ that give the coefficient the carriers' own sign, and leave the Fermi level within 0.5 eV of the gap. At 600 and 900 K it is still rising at one of those limits."], "on_the_method": {"known_error": "In our only tests with gaps over 1 eV in r²SCAN, on three oxides and TiCoSb, whose gaps reach 2.2 eV, it fell short of all 14 measured coefficients, typically by a third."}}, "run_times": {"this_property": ["r²SCAN single point, 2 runs (8 atoms): 6 s (54 k-points) and 8 s (256 k-points) on 4 vCPUs (AMD EPYC).", "r²SCAN single point with band energies, 2 runs (8 atoms, 54 k-points): 7 s (bands at 2 k-points) and 9 s (bands at 19 k-points) on 4 vCPUs (AMD EPYC).", "r²SCAN+SOC single point with band energies, 2 runs (8 atoms, 54 k-points): 17 s (bands at 4 k-points) and 27 s (bands at 19 k-points) on 4 vCPUs (AMD EPYC).", "r²SCAN+SOC single point with band energies, 2 runs (8 atoms, 54 k-points): 14 s (bands at 44 k-points) and 18 s (bands at 67 k-points) on 16 vCPUs (AMD EPYC).", "Gaussian-process model of a hybrid's correction to the bands, 3 runs: 1 to 2 s each on 4 vCPUs (AMD EPYC), summing to 5 s.", "HSE06+SOC single point with band energies, 2 runs (8 atoms, 3×3×3 k-mesh, light settings): 2.4 min (bands at 13 k-points) and 2.4 min (bands at 18 k-points) on 16 vCPUs (AMD EPYC).", "BoltzTraP2, band interpolation and Boltzmann transport (8 atoms, 18 bands, 108 irreducible k-points): 6 s on 4 vCPUs (AMD EPYC).", "BoltzTraP2, band interpolation and search for valleys (8 atoms, 18 bands, 108 irreducible k-points): 2 s on 4 vCPUs (AMD EPYC).", "Together these used 91 vCPU-minutes."]}}